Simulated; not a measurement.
{"formula": "InSnBi2", "space_group": "Fm-3m", "property": "Mössbauer parameters", "of": {"nucleus": "119Sn"}, "method": {"name": "r²SCAN+rVV10", "program": "dft", "known_error": "In our tests its isomer shifts missed 27 measured ones by 0.12 mm/s on average, and its splittings were typically a quarter off, and too large for tin(II)."}, "notes": ["The parameters are for atoms at rest. Velocities are for the γ ray of 23.87 keV.", "The isomer shift is against CaSnO₃ or SnO₂, from the density at the nucleus by a straight line that is fitted to the measured shifts of 27 sites. How well it ranks similar crystals hasn't been tested.", "The values leave out spin–orbit coupling."], "structure": {"cell": {"a": 7.712}, "sites": [["In", "4a", 0, 0, 0], ["Sn", "4b", 0.5, 0.5, 0.5], ["Bi", "8c", 0.25, 0.25, 0.25]], "relaxed_in": "r²SCAN+rVV10", "starting_structure": "a calculated one from the Alexandria database"}, "values": {"sites": {"Sn": {"isomer_shift_mm_per_s": 3.0, "quadrupole_splitting_mm_per_s": 0}}}, "ground_state": {"method": "r²SCAN+rVV10", "program": "dft", "energy_above_hull_meV_per_atom": 164, "magnetic_order": "none"}, "notes_on_the_results": {"notes": ["By Löwdin's projections, Sn's valence shell holds 1.77 s and 2.20 p electrons. These counts move charge from anions to cations, so they compare only between sites with like neighbours, and to about 0.03 electron. In a few test crystals an s electron was worth about +3.6 mm/s of shift, and a p electron −0.4."]}, "run_times": {"this_property": ["r²SCAN+rVV10 single point with electric field gradients (4 atoms, 21×21×21 k-mesh): 8 s on 16 vCPUs (AMD EPYC).", "r²SCAN+rVV10 single point with electric field gradients (4 atoms, 15×15×15 k-mesh): 23 s on 4 vCPUs (Intel Xeon).", "r²SCAN+rVV10 single point (4 atoms, 12×12×12 k-mesh): 12 s on 4 vCPUs (AMD EPYC).", "Together these used 4.5 vCPU-minutes."]}}